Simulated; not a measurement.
{"formula": "Sr2MgMoO6", "space_group": "Fm-3m", "property": "band gap", "method": {"name": "HSE06, without phonons or spin–orbit coupling, but for the values that name the coupling", "program": "dft", "known_error": "In our tests on 25 oxides of early transition metals to which it gave 2 to 4 eV, HSE06 missed the measured gap, mostly an edge of absorption, by 0.4 eV on average, and was usually too wide."}, "notes": ["The remaining notes are on the crystal's structure and ground state.", "A measured crystal that otherwise matches it is reported with a distortion to a lower symmetry, which the calculated one lacks."], "values": {"band_gap_eV": 3.4, "gap_type": "indirect", "valence_top_at": "Γ", "conduction_bottom_at": "X", "least_direct_gap_eV": 3.48, "least_direct_gap_at": "X", "band_gap_with_spin_orbit_eV": 3.4}, "measured": ["The measured optical gap is 2.7 eV, at room temperature, from the onset of optical absorption, for the crystal whose published structure has space group P-1 (quoted by Berger and Neaton, Physical Review B, 2012).", "A measured optical gap includes the effect of vibrations, which usually narrow it, by as much as 1 eV in the widest gaps. The exciton's binding lowers it too, and only some calculations include that. It can lie above a calculated one where the gap is indirect or forbidden, or where it is read from a Tauc plot, which depends on the kind of transition that is assumed.", "Measured on Sr2MgMoO6 (I4/m): band gap 2.7 eV (powder, diffuse reflectance)."], "structure": {"cell": {"a": 7.897}, "sites": [["Sr", "8c", 0.25, 0.25, 0.25], ["Mg", "4a", 0, 0, 0], ["Mo", "4b", 0.5, 0.5, 0.5], ["O", "24e", 0.2582, 0, 0]], "relaxed_in": "r²SCAN", "starting_structure": "a calculated one from the Materials Project"}, "ground_state": {"method": "r²SCAN", "program": "dft", "energy_above_hull_meV_per_atom": 5, "band_gap_eV": 2.42, "magnetic_order": "none"}, "notes_on_the_results": {"notes": ["Spin–orbit coupling doesn't change the gap in r²SCAN on this structure, and so is taken not to change HSE06's.", "The remaining notes are on the crystal's structure and ground state.", "The crystal lies 5 meV per atom above another structure of this formula, in space group I4/m."]}, "run_times": {"this_property": ["HSE06 single point (10 atoms, 4×4×4 k-mesh): 10 s on 16 vCPUs (AMD EPYC).", "r²SCAN+SOC single point with band energies (10 atoms, 4×4×4 k-mesh, with a search for the band edges over many further k-points): 6 s on 16 vCPUs (AMD EPYC).", "Together these used 4.3 vCPU-minutes.", "Of these, the runs added for a study of the band edges with spin–orbit coupling (methods run: r²SCAN+SOC) used 96 vCPU-seconds.", "A calculation may also rest on runs that weren't added for it."]}}